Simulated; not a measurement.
{"series": "Monolayers of CuInP₂S₆'s type, with X, Sc and Se", "what_changes": "the element X", "about": "These values are gathered from the members' own records, and the series may have further members that aren't given here. A pair of members is compared in the methods that have both. The methods disagree on it if two put it in opposite orders, each by more than any stated margin, and it's otherwise too close to tell if one is within that margin. Signs are counted likewise. A percentage is null where the mean size is within the margin. Agreement between methods doesn't show that they're right.", "quantities": [{"quantity": "the size of the polarisation, in pC/m", "methods_and_checks": ["Plane-wave PAW DFT in VASP, for free-standing layers with static nuclei, each in its method's own structure. Any values in HSE06 or the RPA are instead single points on the r²SCAN+rVV10 structures. Each layer's type of structure is assumed, and it may never have been made in that form. The cell is hexagonal, with 10 atoms. The polar shift is the height of the mobile ion (Cu or Ag) over the middle of the chalcogens' two planes. The barrier is the top of the path over the polar form, with that form's lattice held. Polarisations, energies and gaps weren't checked against measurements. r²SCAN+rVV10's polar displacements are 21% off those measured in bulk crystals."], "members": [{"member": "AgScP₂Se₆", "r²SCAN+rVV10": 0.0, "r²SCAN": 0.0, "PBEsol": 0.0, "LDA": 0.0}, {"member": "CuScP₂Se₆", "note": "In LDA it's unstable, and is left out. In r²SCAN+rVV10, r²SCAN and PBEsol another form lies lower. In r²SCAN+rVV10 and PBEsol its path has a deeper well, and so a climb that is greater than the barrier. Its HSE06 values are at 600 eV and 6×6 k-points, which is finer than in most cases.", "r²SCAN+rVV10": 4.24, "r²SCAN": 4.52, "PBEsol": 3.8, "HSE06": 4.46}], "agreement": {"margin": 0.1, "all methods": {"on_each_member's_sign": {"agree": 1, "disagree": 0, "too_close_to_tell": 1}, "on_each_pair's_order": {"agree": 1, "disagree": 0}}, "r²SCAN against r²SCAN+rVV10": {"on_each_member's_sign": {"agree": 1, "disagree": 0, "too_close_to_tell": 1}, "on_each_pair's_order": {"agree": 1, "disagree": 0}, "mean_difference": 0.14, "mean_absolute_difference_as_percent_of_the_mean_size": 6.6, "mean_absolute_difference_in_changes_between_members_as_percent_of_their_mean_size": 6.6}, "PBEsol against r²SCAN+rVV10": {"on_each_member's_sign": {"agree": 1, "disagree": 0, "too_close_to_tell": 1}, "on_each_pair's_order": {"agree": 1, "disagree": 0}, "mean_difference": -0.22, "mean_absolute_difference_as_percent_of_the_mean_size": 10.4, "mean_absolute_difference_in_changes_between_members_as_percent_of_their_mean_size": 10.4}}}, {"quantity": "the energy with no polar shift over the polar form's, on that form's lattice, in meV per cell", "methods_and_checks": ["Plane-wave PAW DFT in VASP, for free-standing layers with static nuclei, each in its method's own structure. Any values in HSE06 or the RPA are instead single points on the r²SCAN+rVV10 structures. Each layer's type of structure is assumed, and it may never have been made in that form. The cell is hexagonal, with 10 atoms. The polar shift is the height of the mobile ion (Cu or Ag) over the middle of the chalcogens' two planes. The barrier is the top of the path over the polar form, with that form's lattice held. Polarisations, energies and gaps weren't checked against measurements. r²SCAN+rVV10's polar displacements are 21% off those measured in bulk crystals."], "members": [{"member": "AgScP₂Se₆", "r²SCAN+rVV10": 0.0, "r²SCAN": -0.03, "PBEsol": 0.0, "LDA": 0.0}, {"member": "CuScP₂Se₆", "note": "In LDA it's unstable, and is left out. In r²SCAN+rVV10, r²SCAN and PBEsol another form lies lower. In r²SCAN+rVV10 and PBEsol its path has a deeper well, and so a climb that is greater than the barrier. Its HSE06 values are at 600 eV and 6×6 k-points, which is finer than in most cases.", "r²SCAN+rVV10": 57.91, "r²SCAN": 115.72, "PBEsol": 8.15, "HSE06": 52.68}], "agreement": {"margin": 0.5, "all methods": {"on_each_member's_sign": {"agree": 1, "disagree": 0, "too_close_to_tell": 1}, "on_each_pair's_order": {"agree": 1, "disagree": 0}}, "r²SCAN against r²SCAN+rVV10": {"on_each_member's_sign": {"agree": 1, "disagree": 0, "too_close_to_tell": 1}, "on_each_pair's_order": {"agree": 1, "disagree": 0}, "mean_difference": 28.9, "mean_absolute_difference_as_percent_of_the_mean_size": 99.9, "mean_absolute_difference_in_changes_between_members_as_percent_of_their_mean_size": 99.9}, "PBEsol against r²SCAN+rVV10": {"on_each_member's_sign": {"agree": 1, "disagree": 0, "too_close_to_tell": 1}, "on_each_pair's_order": {"agree": 1, "disagree": 0}, "mean_difference": -24.9, "mean_absolute_difference_as_percent_of_the_mean_size": 85.9, "mean_absolute_difference_in_changes_between_members_as_percent_of_their_mean_size": 85.9}}}, {"quantity": "the polar shift, in Å", "methods_and_checks": ["Plane-wave PAW DFT in VASP, for free-standing layers with static nuclei, each in its method's own structure. Any values in HSE06 or the RPA are instead single points on the r²SCAN+rVV10 structures. Each layer's type of structure is assumed, and it may never have been made in that form. The cell is hexagonal, with 10 atoms. The polar shift is the height of the mobile ion (Cu or Ag) over the middle of the chalcogens' two planes. The barrier is the top of the path over the polar form, with that form's lattice held. Polarisations, energies and gaps weren't checked against measurements. r²SCAN+rVV10's polar displacements are 21% off those measured in bulk crystals."], "members": [{"member": "AgScP₂Se₆", "r²SCAN+rVV10": 0.004, "r²SCAN": -0.002, "PBEsol": 0.0, "LDA": -0.001}, {"member": "CuScP₂Se₆", "note": "In LDA it's unstable, and is left out. In r²SCAN+rVV10, r²SCAN and PBEsol another form lies lower. In r²SCAN+rVV10 and PBEsol its path has a deeper well, and so a climb that is greater than the barrier. Its HSE06 values are at 600 eV and 6×6 k-points, which is finer than in most cases.", "r²SCAN+rVV10": 1.141, "r²SCAN": 1.236, "PBEsol": 1.139}], "agreement": {"margin": 0.01, "all methods": {"on_each_member's_sign": {"agree": 1, "disagree": 0, "too_close_to_tell": 1}, "on_each_pair's_order": {"agree": 1, "disagree": 0}}, "r²SCAN against r²SCAN+rVV10": {"on_each_member's_sign": {"agree": 1, "disagree": 0, "too_close_to_tell": 1}, "on_each_pair's_order": {"agree": 1, "disagree": 0}, "mean_difference": 0.0445, "mean_absolute_difference_as_percent_of_the_mean_size": 8.8, "mean_absolute_difference_in_changes_between_members_as_percent_of_their_mean_size": 8.9}, "PBEsol against r²SCAN+rVV10": {"on_each_member's_sign": {"agree": 1, "disagree": 0, "too_close_to_tell": 1}, "on_each_pair's_order": {"agree": 1, "disagree": 0}, "mean_difference": -0.003, "mean_absolute_difference_as_percent_of_the_mean_size": 0.5, "mean_absolute_difference_in_changes_between_members_as_percent_of_their_mean_size": 0.2}}}, {"quantity": "the gap, in eV", "methods_and_checks": ["Plane-wave PAW DFT in VASP, for free-standing layers with static nuclei, each in its method's own structure. Any values in HSE06 or the RPA are instead single points on the r²SCAN+rVV10 structures. Each layer's type of structure is assumed, and it may never have been made in that form. The cell is hexagonal, with 10 atoms. The polar shift is the height of the mobile ion (Cu or Ag) over the middle of the chalcogens' two planes. The barrier is the top of the path over the polar form, with that form's lattice held. Polarisations, energies and gaps weren't checked against measurements. r²SCAN+rVV10's polar displacements are 21% off those measured in bulk crystals."], "members": [{"member": "AgScP₂Se₆", "r²SCAN+rVV10": 1.903, "r²SCAN": 1.946, "PBEsol": 1.552, "PBEsol with spin–orbit coupling": 1.475, "LDA": 1.467, "HSE06": 2.567}, {"member": "CuScP₂Se₆", "note": "In LDA it's unstable, and is left out. In r²SCAN+rVV10, r²SCAN and PBEsol another form lies lower. In r²SCAN+rVV10 and PBEsol its path has a deeper well, and so a climb that is greater than the barrier. Its HSE06 values are at 600 eV and 6×6 k-points, which is finer than in most cases.", "r²SCAN+rVV10": 1.678, "r²SCAN": 1.793, "PBEsol": 1.379, "PBEsol with spin–orbit coupling": 1.305, "HSE06": 2.425}], "agreement": {"margin": 0.02, "all methods": {"on_each_member's_sign": {"agree": 2, "disagree": 0}, "on_each_pair's_order": {"agree": 1, "disagree": 0}}, "r²SCAN against r²SCAN+rVV10": {"on_each_member's_sign": {"agree": 2, "disagree": 0}, "on_each_pair's_order": {"agree": 1, "disagree": 0}, "mean_difference": 0.079, "mean_absolute_difference_as_percent_of_the_mean_size": 4.4, "mean_absolute_difference_in_changes_between_members_as_percent_of_their_mean_size": 32.0}, "PBEsol against r²SCAN+rVV10": {"on_each_member's_sign": {"agree": 2, "disagree": 0}, "on_each_pair's_order": {"agree": 1, "disagree": 0}, "mean_difference": -0.325, "mean_absolute_difference_as_percent_of_the_mean_size": 18.2, "mean_absolute_difference_in_changes_between_members_as_percent_of_their_mean_size": 23.1}, "PBEsol with spin–orbit coupling against r²SCAN+rVV10": {"on_each_member's_sign": {"agree": 2, "disagree": 0}, "on_each_pair's_order": {"agree": 1, "disagree": 0}, "mean_difference": -0.4, "mean_absolute_difference_as_percent_of_the_mean_size": 22.4, "mean_absolute_difference_in_changes_between_members_as_percent_of_their_mean_size": 24.4}, "HSE06 against r²SCAN+rVV10": {"on_each_member's_sign": {"agree": 2, "disagree": 0}, "on_each_pair's_order": {"agree": 1, "disagree": 0}, "mean_difference": 0.706, "mean_absolute_difference_as_percent_of_the_mean_size": 39.4, "mean_absolute_difference_in_changes_between_members_as_percent_of_their_mean_size": 36.9}}}]}